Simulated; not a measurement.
{"formula": "TiW3", "space_group": "Fm-3m", "property": "dilute substitutional solute", "of": {"solute": "Cu"}, "method": {"name": "r²SCAN supercell, relaxed in a fixed cell and corrected for its strain", "program": "dft", "known_error": "In pure non-magnetic metals, plain r²SCAN missed 22 measured heats of solution by 0.13 eV on average and up to 0.5, 32 changes of volume by 0.6 Å³ and up to 3.8, with transition metals' the worst, and 18 bindings with a vacancy by 0.07 eV and up to 0.2, and all three heats at saturation were 0.3 to 0.7 eV too high; no compound was checked."}, "notes": ["One atom of Cu took the place of one of W or Ti in a supercell of 64 atoms that repeats every 10.9 Å, and the atoms were relaxed in the fixed cell. Each of three unlike sites was calculated.", "No site between the atoms was calculated. Each relaxation kept its starting symmetry, so a lower form with less would have been missed. Zero-point motion and the entropy of vibrations are left out.", "An element's sites are numbered in the order in which the structure lists them.", "The values leave out spin–orbit coupling."], "caution": "The crystal's structure or ground state is in some doubt; see the notes after the results.", "structure": {"cell": {"a": 6.32}, "sites": [["Ti", "4a", 0, 0, 0], ["W", "4b", 0.5, 0.5, 0.5], ["W", "8c", 0.25, 0.25, 0.25]], "relaxed_in": "r²SCAN", "starting_structure": "an ordered model of a disordered alloy, made by putting other elements into a structure from the Materials Project or the Crystallography Open Database and relaxing it with the learned potential PET-OMat"}, "values": {"replaces": "W", "site": ["W", "8c", 0.25, 0.25, 0.25], "heat_of_solution_from_its_element_eV": 0.64, "chemical_potential_of_the_replaced_atom_for_that_heat_from_its_element_eV": -0.11, "heat_of_solution_at_saturation_eV": 0.98, "change_of_volume_Å3_per_solute_atom": -2.4, "strongest_binding_with_a_neighbouring_vacancy_that_is_not_rare_at_that_chemical_potential_eV": 0.41, "that_vacancy_is_of": "W"}, "ground_state": {"method": "r²SCAN", "program": "dft", "energy_above_hull_meV_per_atom": 35, "magnetic_order": "none"}, "notes_on_the_results": {"notes": ["Its heat of solution on W2 is 0.64 eV, counted from fcc Cu (space group Fm-3m). That is for the growth of the host that favours the solute most, with a chemical potential, counted from the element at 0 K, of −0.11 eV for W, in equilibrium with elemental Ti. It would be 1.61 eV on Ti and 2.24 eV on W1, in the growth that favours each. At saturation the heat on W2 is 0.98 eV, with chemical potentials, counted from the elements at 0 K, of −0.35 eV for Cu and −0.11 eV for W, in equilibrium with solid TiW₄ from our own calculations and solid Ti₂Cu from the Materials Project. That heat depends on how stable solid TiW₄ really is, for which only a predicted structure was used. The higher that is, the less dissolves. The host lies 35 meV per atom above its competing phases, which set the chemical potentials. Its own atoms' are on average that much higher, and one element's may be several times that, which would shift the heats.", "Relaxing moves the nearest atoms: 4 Ti by 0.02 Å inwards on average; 10 W by under 0.01 Å on average. By the cell's stress and the host's bulk modulus, each atom of Cu would shrink the crystal by 2.4 Å³, or 15% of a mean atom's volume. The Cu has next to no moment.", "Its binding energy with a vacancy of W2 at 3.16 Å is 0.41 eV, so they attract. There the Cu, which is on W2, moves 0.08 Å away from the empty site. With other neighbours it is 0.55 eV for W1 at 2.74 Å and 0.23 eV for Ti at 2.74 Å. Each is counted from the solute and the vacancy in cells of their own, with every cell corrected for its strain. A lone vacancy takes 3.29 eV on W2, 3.75 eV on Ti and 5.26 eV on W1, in the growth for which the heat of solution is given. A kind that takes over 0.3 eV more than the cheapest is rare, and its binding doesn't count.", "The remaining notes are on the crystal's structure and ground state.", "Another structure of this formula, one built by analogy with a form of TiMo₃, in space group Immm, lies 12 meV per atom below the crystal."]}, "run_times": {"this_property": ["Choice of a supercell: 2 s on 16 vCPUs (Intel Xeon).", "r²SCAN single point, 3 runs (4 atoms, 3,456 k-points): 7 to 8 s each on 4 vCPUs (AMD EPYC), summing to 23 s.", "r²SCAN single point, 21 runs: from 37 s (63 atoms, 3×3×3 k-mesh, spin-polarised) to 5.9 min (63 atoms, 6×6×6 k-mesh) on 16 vCPUs (AMD EPYC), summing to 38 min.", "r²SCAN relaxation in a fixed cell, 18 runs (3×3×3 k-mesh): from 23 s (64 atoms, 3 steps) to 2.1 min (63 atoms, 6 steps) on 16 vCPUs, summing to 15 min.", "Together these used 14 vCPU-hours.", "Its runs, timed or not, include those on the perfect crystal, but not any shared ones behind its elements' energies and its competing phases."]}}